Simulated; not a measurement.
{"material": "amorphous SiO₂/largely crystalline HfO₂ with an oxide layer of 75% B and 25% Tm", "family": "dipole layers between amorphous silica and largely crystalline hafnia", "design": {"dopant": "Tm", "codopant": "B", "share": 75}, "added_cations_1e14_per_cm2": {"B": 5.44, "Tm": 1.81}, "method": "Learned potentials made this structure. NEP89 quenched the two films, and PET-MAD relaxed them, and then, with every mass set to 25 u, melted the middle of the stack at 5000 K, held it at 3200 K for 4.5 ps, cooled it to 1400 K in 9 ps and then to 100 K, and relaxed it. r²SCAN in our DFT code at 500 eV (PAW, Γ point, dipole correction) then relaxed it for up to 12 steps, towards 0.12 eV/Å. Atoms tagged 0 stayed where the potentials put them, and those tagged 2 moved as one body. The undoped stacks' and crystalline oxides' values were calculated beforehand in our DFT code, with the same PAW files. A threshold shift is the vacuum step of a blank, which is the same stack with a layer of HfO₂, less this stack's. The learned potential is poor for open 4f shells, so it melted Lu in place of Tm, and only the DFT relaxation tells the two apart. There Tm is trivalent, with its 4f electrons held in the core, so their levels are left out of the gap.", "check_against_measurements": "This method missed its check: for six elements, differences between mean shifts were 0.32 V off, where 0.25 was allowed and predicting no change gives 0.44. That supports a large change's direction, and not its size. The other quantities are unchecked. No measured shift was compared for B. No measured shift was compared for Tm.", "limits": "There is no silicon channel, gate metal or fixed charge, and the layer was put at the interface by hand. The potentials have no explicit long-range electrostatics. PET-MAD's energies favour large dipoles more than r²SCAN's do, so it probably exaggerates differences between layers. The slab's free faces can set its gap. The melt's height is fixed by an assumed volume for each oxide, which the added thickness mostly repeats.", "note": "This is one small glass. Its step scatters from glass to glass by 0.6 to 1.2 V, depending on the layer, so only the mean of many is a prediction. A state's shares are as our DFT code divides it among the atoms, and another division would give other shares.", "caution": "Some of these results are doubtful; see the notes after them.", "zero_of_the_shifts": "The blank only adds HfO₂ to HfO₂, which should shift nothing, yet its vacuum step lies 0.26 ± 0.05 V from that of the stack with no layer, for an unknown cause. So the zero of these shifts is unsure by about that much, and those from the blank were mostly more negative than the measured ones. This layer's mean shift is negative from the blank and positive from the stack with no layer, so the calculation doesn't show which way it moves a threshold.", "threshold_shift_of_all_cells_V": {"mean": -0.228, "standard_error": 0.086, "cells": 127, "mean_from_the_stack_with_no_layer": 0.036}, "r2SCAN": {"vacuum_step_hafnia_less_silica_eV": -1.941, "slab_gap_eV": 3.679, "highest_filled_state_shares": {"Si": 0.02, "O": 0.94, "Hf": 0.0, "B": 0.02, "Tm": 0.02}, "lowest_empty_state_shares": {"Si": 0.0, "O": 0.39, "Hf": 0.61, "B": 0.0, "Tm": 0.0}, "threshold_shift_V": 0.7, "largest_force_left_eV_per_angstrom": 0.082, "dopants": {"B": {"effective_coordination_number": 3.07, "oxygen_bond_angstrom": 1.385, "share_of_its_oxygens_on_Si": 0.41, "share_of_its_oxygens_on_Hf": 0.47}, "Tm": {"effective_coordination_number": 4.61, "oxygen_bond_angstrom": 2.177, "share_of_its_oxygens_on_Si": 0.38, "share_of_its_oxygens_on_Hf": 0.38}}, "Si_O_Si_bridges": 40, "oxygens_on_one_Si": 16, "O_O_bonds": 0}, "structure_from_the_learned_potentials": {"cell_angstrom": [10.5, 10.5, 29.0], "elements": "Si Si O O O O Si Si O Si Si Si O O Si O O O O O Si Si Si O Si Si O O Si Si O Si O O O O O Si Si O O O O O O O O O O O Si O Si O O O Si O O O Si O O O O O O O O Si Si O O O O O Hf Hf Hf O O O Hf O O O O O Hf O Hf O Hf O O O O Hf O O Hf O Hf Hf Hf O O Hf Hf O Hf O O O O O Hf O O O O O Hf Hf Hf O Hf O Hf O O O O O O Hf O O O O O Hf O Hf B Tm B Tm B O O O B O O O O O O O B O B O", "tags": "11101110100010000010101010011111000100001110011001001010010111100110010111211111121212222121212112221222111211222212111221212112221111222222112111111111111111111111", "positions_angstrom": [[3.587, 2.279, 15.694], [8.09, 1.122, 9.304], [1.762, 5.647, 9.613], [2.651, 1.291, 7.335], [3.783, 2.263, 14.076], [0.878, 2.502, 20.069], [3.977, 8.1, 12.569], [8.625, 1.405, 6.226], [4.796, 4.307, 13.287], [2.862, 2.906, 7.266], [1.826, 6.92, 8.618], [10.411, 3.842, 6.176], [4.917, 6.793, 12.196], [6.499, 3.457, 7.499], [7.624, 4.631, 7.543], [4.256, 3.054, 6.344], [7.015, 5.874, 6.719], [8.949, 10.359, 5.803], [4.768, 9.25, 13.469], [7.37, 8.236, 5.677], [0.653, 2.103, 16.705], [3.783, 0.12, 7.373], [2.501, 4.281, 10.048], [3.461, 9.398, 6.342], [8.615, 8.746, 11.673], [7.291, 8.768, 8.884], [8.755, 1.414, 7.869], [8.98, 5.228, 13.891], [9.207, 3.943, 12.953], [7.482, 4.016, 10.398], [10.153, 9.325, 11.486], [4.918, 5.181, 11.915], [2.096, 7.242, 5.472], [6.136, 8.044, 7.994], [7.091, 1.838, 5.74], [4.108, 6.262, 15.332], [9.135, 4.276, 7.089], [0.604, 6.722, 5.96], [6.324, 7.329, 6.53], [3.176, 3.6, 8.724], [10.02, 1.641, 15.643], [2.032, 2.624, 16.04], [7.712, 9.945, 12.208], [7.843, 4.937, 9.107], [9.776, 2.42, 5.594], [7.827, 8.168, 10.313], [1.696, 8.275, 9.452], [1.421, 3.504, 6.759], [3.222, 7.095, 7.795], [7.342, 2.415, 9.973], [3.409, 7.758, 6.317], [8.639, 8.682, 7.924], [9.351, 6.795, 14.09], [4.869, 7.239, 5.808], [3.629, 8.948, 11.196], [10.0, 7.893, 5.695], [8.78, 8.806, 6.276], [9.431, 0.81, 10.123], [7.026, 10.352, 9.131], [6.211, 4.727, 11.071], [0.174, 0.278, 10.993], [3.637, 4.763, 11.049], [1.54, 3.195, 10.796], [5.224, 0.85, 7.148], [3.758, 9.966, 8.834], [8.333, 2.741, 13.62], [1.641, 0.119, 10.311], [0.204, 5.249, 5.339], [0.657, 6.54, 7.577], [2.697, 9.448, 9.962], [5.748, 2.313, 6.627], [8.708, 4.136, 11.431], [5.84, 6.068, 19.917], [3.898, 0.825, 16.324], [7.796, 2.528, 23.656], [3.583, 2.365, 19.318], [8.064, 1.765, 15.252], [4.475, 4.047, 19.622], [4.644, 7.973, 19.547], [3.652, 9.764, 19.106], [8.881, 2.459, 19.885], [2.546, 6.033, 23.649], [7.457, 2.554, 18.502], [10.237, 2.531, 23.598], [0.958, 9.588, 19.927], [7.798, 6.027, 23.651], [2.539, 9.532, 23.653], [10.191, 7.784, 21.642], [8.942, 7.78, 23.228], [3.14, 5.253, 18.932], [6.355, 9.528, 22.128], [0.974, 0.784, 17.729], [8.943, 0.777, 23.23], [8.324, 4.622, 18.675], [7.468, 4.275, 21.839], [6.182, 5.401, 16.262], [8.305, 7.494, 18.572], [3.689, 0.779, 23.228], [4.941, 0.778, 21.644], [7.47, 0.776, 21.842], [10.152, 0.86, 19.461], [4.942, 7.777, 21.642], [3.689, 7.781, 23.225], [3.692, 4.28, 23.23], [10.132, 7.918, 19.44], [8.928, 9.663, 19.704], [0.362, 6.966, 14.563], [1.106, 6.033, 22.122], [7.44, 9.595, 18.357], [7.074, 3.077, 16.415], [6.356, 6.027, 22.127], [7.469, 7.779, 21.84], [4.941, 4.278, 21.645], [10.193, 0.779, 21.643], [6.062, 7.568, 15.295], [10.238, 6.032, 23.596], [10.214, 4.089, 19.464], [6.497, 0.648, 14.677], [6.113, 2.529, 20.059], [2.219, 7.784, 21.834], [2.221, 0.782, 21.837], [0.399, 6.018, 19.855], [6.355, 2.525, 22.128], [2.229, 7.093, 15.247], [1.103, 9.533, 22.123], [6.088, 9.493, 20.01], [4.777, 0.844, 19.553], [10.233, 9.533, 23.598], [1.106, 2.532, 22.125], [2.544, 2.532, 23.654], [6.147, 0.777, 18.114], [0.31, 3.688, 12.796], [0.392, 8.373, 17.693], [4.611, 3.445, 16.193], [4.98, 9.528, 23.596], [8.943, 4.277, 23.226], [4.986, 2.528, 23.602], [4.988, 6.032, 23.602], [7.791, 9.528, 23.661], [2.22, 4.281, 21.839], [2.834, 7.521, 18.674], [6.967, 6.045, 18.242], [10.192, 4.278, 21.64], [1.997, 9.451, 17.855], [2.568, 6.236, 18.153], [5.026, 9.709, 15.602], [5.387, 6.356, 15.568], [5.958, 0.343, 12.658], [7.339, 8.044, 15.635], [2.694, 7.626, 13.363], [0.029, 3.25, 17.667], [0.438, 1.474, 12.072], [0.794, 2.786, 11.88], [8.582, 0.893, 17.888], [2.861, 8.796, 16.141], [5.845, 4.087, 18.114], [7.314, 9.235, 16.303], [5.795, 7.868, 17.976], [8.441, 7.352, 15.345], [8.831, 7.54, 12.743], [5.818, 3.935, 16.626], [1.941, 6.058, 17.004], [4.612, 2.926, 13.173], [5.22, 2.214, 12.218]]}, "structure_after_r2SCAN": {"cell_angstrom": [10.5, 10.5, 29.0], "elements": "Si Si O O O O Si Si O Si Si Si O O Si O O O O O Si Si Si O Si Si O O Si Si O Si O O O O O Si Si O O O O O O O O O O O Si O Si O O O Si O O O Si O O O O O O O O Si Si O O O O O Hf Hf Hf O O O Hf O O O O O Hf O Hf O Hf O O O O Hf O O Hf O Hf Hf Hf O O Hf Hf O Hf O O O O O Hf O O O O O Hf Hf Hf O Hf O Hf O O O O O O Hf O O O O O Hf O Hf B Tm B Tm B O O O B O O O O O O O B O B O", "tags": "11101110100010000010101010011111000100001110011001001010010111100110010111211111121212222121212112221222111211222212111221212112221111222222112111111111111111111111", "positions_angstrom": [[3.405, 2.182, 15.572], [8.112, 1.103, 9.304], [1.77, 5.658, 9.625], [2.651, 1.291, 7.335], [3.61, 2.149, 13.953], [0.587, 2.39, 19.959], [3.94, 7.989, 12.507], [8.625, 1.405, 6.226], [4.708, 4.19, 13.251], [2.862, 2.906, 7.266], [1.826, 6.92, 8.618], [10.411, 3.842, 6.176], [4.935, 6.711, 12.225], [6.499, 3.457, 7.499], [7.624, 4.631, 7.543], [4.256, 3.054, 6.344], [7.015, 5.874, 6.719], [8.949, 10.359, 5.803], [4.675, 9.153, 13.424], [7.37, 8.236, 5.677], [0.465, 2.005, 16.593], [3.783, 0.12, 7.373], [2.505, 4.283, 10.049], [3.461, 9.398, 6.342], [8.572, 8.751, 11.669], [7.291, 8.768, 8.884], [8.755, 1.414, 7.869], [8.859, 5.18, 13.849], [9.169, 3.89, 12.941], [7.528, 3.992, 10.393], [10.122, 9.316, 11.542], [4.94, 5.102, 11.914], [2.096, 7.242, 5.472], [6.136, 8.044, 7.994], [7.091, 1.838, 5.74], [3.965, 6.171, 15.221], [9.135, 4.276, 7.089], [0.604, 6.722, 5.96], [6.324, 7.329, 6.53], [3.176, 3.6, 8.724], [9.849, 1.518, 15.533], [1.847, 2.512, 15.93], [7.661, 9.957, 12.179], [7.843, 4.937, 9.107], [9.776, 2.42, 5.594], [7.815, 8.162, 10.305], [1.665, 8.295, 9.415], [1.421, 3.504, 6.759], [3.222, 7.095, 7.795], [7.37, 2.396, 9.972], [3.409, 7.758, 6.317], [8.639, 8.682, 7.924], [9.22, 6.744, 14.034], [4.869, 7.239, 5.808], [3.679, 8.843, 11.117], [10.0, 7.893, 5.695], [8.78, 8.806, 6.276], [9.465, 0.754, 10.089], [7.026, 10.352, 9.131], [6.287, 4.663, 11.157], [0.177, 0.251, 11.021], [3.702, 4.765, 10.97], [1.551, 3.241, 10.862], [5.224, 0.85, 7.148], [3.758, 9.966, 8.834], [8.239, 2.705, 13.573], [1.674, 0.078, 10.4], [0.204, 5.249, 5.339], [0.657, 6.54, 7.577], [2.702, 9.42, 9.948], [5.748, 2.313, 6.627], [8.792, 4.077, 11.384], [5.586, 5.964, 19.812], [3.732, 0.747, 16.229], [7.462, 2.419, 23.543], [3.314, 2.282, 19.191], [7.894, 1.675, 15.159], [4.225, 3.951, 19.487], [4.365, 7.847, 19.419], [3.382, 9.665, 18.968], [8.609, 2.355, 19.757], [2.212, 5.923, 23.536], [7.182, 2.444, 18.392], [9.903, 2.421, 23.486], [0.666, 9.486, 19.822], [7.464, 5.917, 23.538], [2.205, 9.422, 23.54], [9.857, 7.674, 21.529], [8.608, 7.67, 23.115], [2.931, 5.213, 18.831], [6.021, 9.418, 22.015], [0.748, 0.691, 17.626], [8.609, 0.668, 23.118], [8.072, 4.517, 18.563], [7.134, 4.165, 21.726], [6.018, 5.284, 16.142], [8.035, 7.395, 18.485], [3.355, 0.67, 23.116], [4.607, 0.668, 21.531], [7.136, 0.666, 21.729], [9.886, 0.758, 19.332], [4.608, 7.668, 21.529], [3.355, 7.671, 23.112], [3.358, 4.17, 23.117], [9.867, 7.816, 19.317], [8.652, 9.569, 19.597], [0.236, 6.93, 14.463], [0.772, 5.923, 22.009], [7.18, 9.498, 18.268], [6.857, 2.968, 16.314], [6.022, 5.917, 22.014], [7.135, 7.67, 21.727], [4.607, 4.169, 21.532], [9.859, 0.67, 21.53], [5.936, 7.444, 15.179], [9.904, 5.922, 23.483], [9.941, 3.987, 19.331], [6.336, 0.573, 14.561], [5.823, 2.418, 19.945], [1.885, 7.674, 21.721], [1.886, 0.673, 21.724], [0.133, 5.913, 19.75], [6.02, 2.416, 22.016], [2.103, 7.01, 15.106], [0.769, 9.423, 22.01], [5.787, 9.367, 19.897], [4.482, 0.745, 19.428], [9.899, 9.423, 23.485], [0.772, 2.422, 22.012], [2.21, 2.422, 23.541], [5.89, 0.656, 18.021], [0.281, 3.651, 12.871], [0.116, 8.282, 17.577], [4.409, 3.365, 16.059], [4.646, 9.418, 23.483], [8.608, 4.167, 23.113], [4.652, 2.418, 23.489], [4.654, 5.922, 23.489], [7.457, 9.419, 23.548], [1.886, 4.172, 21.726], [2.52, 7.454, 18.584], [6.726, 5.939, 18.135], [9.858, 4.168, 21.527], [1.74, 9.34, 17.715], [2.327, 6.168, 18.036], [4.878, 9.629, 15.528], [5.248, 6.25, 15.449], [5.808, 0.259, 12.51], [7.188, 7.939, 15.552], [2.609, 7.521, 13.226], [-0.172, 3.159, 17.546], [0.415, 1.476, 12.064], [0.785, 2.791, 11.916], [8.328, 0.798, 17.754], [2.666, 8.711, 16.033], [5.601, 3.99, 17.995], [7.11, 9.129, 16.229], [5.5, 7.738, 17.838], [8.325, 7.296, 15.299], [8.707, 7.52, 12.713], [5.619, 3.839, 16.495], [1.764, 5.976, 16.859], [4.46, 2.824, 13.072], [5.032, 2.136, 12.08]]}, "notes_on_the_results": {"known_limit": "Where our DFT code holds a lanthanide's 4f shell in the core, it uses pslibrary's PAW files with an added f projector. That projector was set by agreement with VASP, so a repeat in VASP isn't wholly independent. "}, "run_times": ["melt and quench of 2 cells with the learned potential PET-MAD, 64 runs (164 atoms): 2,099 to 4,952 s each on 4 vCPUs (AMD EPYC, Intel Xeon).", "r²SCAN relaxation in our DFT code, 128 runs (164 atoms): 104 to 811 s each on 16 vCPUs (AMD EPYC, Intel Xeon).", "HSE06 single point in our DFT code, 4 runs (164 atoms): 453 to 1,046 s each on 16 vCPUs (AMD EPYC, Intel Xeon)."]}